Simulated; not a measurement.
{"formula": "La3OS2", "space_group": "P-3m1", "property": "orbital make-up of the electronic states", "method": {"name": "r²SCAN, with Löwdin's projections of the states", "program": "our DFT code", "known_error": "In our tests on 61 crystals, our DFT code and VASP agreed within 0.05 eV on a centre and 1 point on a share nine times in ten, but another choice of orbitals often changes a share by 10 to 60% of itself, and typically moves a centre by 0.1 eV, or by 0.3 for an early metal's d and 0.7 for a metal's p."}, "notes": ["Our DFT code projects the states on free atoms' orbitals, made orthogonal by Löwdin's method, and our own script averages over energy, so counts and shares are approximate.", "A shell's centre is the mean energy of the middle 80% of its filled states, over all its element's atoms, and its marks are the means around their 10% and 90% points. Its count includes its share of the bonds, so a formally empty shell has one too.", "What a shell has below the lowest energy that is counted, as in the 2s bands of N, O and F, is left out, so its count can be short.", "Energies are from the Fermi level, and states are counted down to −12 eV. A shell may have gaps between its marks, so its centre is a mean and needn't be a level. Weight in a distant band can pull a mark far out, and the centre too.", "Densities of states are of both spins, and are converged to about 5%, except beside narrow peaks and in dips. Those at the Fermi level are averaged over about 0.1 eV, so beside a steep edge they take in its tail.", "The rest of the states lies in shells that aren't named, such as most elements' outer s, or in no orbital, as between the atoms. Most metals' empty p shells aren't projected on, so their neighbours' counts and shares take in part of that weight.", "The d shell of La is wide enough to take in part of the neighbours' states, so its weight in the filled states and at the Fermi level can be too high.", "The f shell of La is empty in the free atom, so its count is mixed in from other states, and its weight in the filled states and at the Fermi level depends much on the projection."], "values": {"filled_shells": {"La 5d": {"electrons_per_atom": 1.8, "centre_eV": -3.13, "lower_mark_eV": -5.6, "upper_mark_eV": -0.3}, "La 4f": {"electrons_per_atom": 0.2, "centre_eV": -2.55, "lower_mark_eV": -5.1, "upper_mark_eV": -0.1}, "O 2p": {"electrons_per_atom": 4.8, "centre_eV": -4.99, "lower_mark_eV": -5.6, "upper_mark_eV": -4.2}, "S 3p": {"electrons_per_atom": 4.4, "centre_eV": -4.62, "lower_mark_eV": -5.6, "upper_mark_eV": -4.0}}, "states_at_the_fermi_level_per_eV_per_atom": 0.48, "mean_states_per_eV_per_atom_in_ranges_from_the_fermi_level": {"−1.5 to 0 eV": 0.31, "−0.3 to 0 eV": 0.39, "0 to 0.3 eV": 0.58, "0 to 1.5 eV": 0.78}, "shares_at_the_fermi_level_percent": {"La 5d": 70, "La 4f": 18, "S 3p": 4, "O 2p": 2, "the rest": 6}, "states_at_the_fermi_level_per_eV_per_atom_of_its_element": {"La 5d": 0.68, "La 4f": 0.18, "O 2p": 0.049, "S 3p": 0.061}}, "structure": {"cell": {"a": 3.946, "c": 9.99}, "sites": [["La", "1a", 0, 0, 0], ["La", "2d", "1/3", "2/3", 0.3634], ["O", "1b", 0, 0, 0.5], ["S", "2d", "1/3", "2/3", 0.8179]], "relaxed_in": "r²SCAN", "starting_structure": "a calculated one from the Open Quantum Materials Database"}, "ground_state": {"method": "r²SCAN", "program": "our DFT code", "energy_above_hull_meV_per_atom": 81, "magnetic_order": "none"}, "notes_on_the_results": {"notes": ["Within 1.5 eV of the Fermi level the density of states, per eV and atom and averaged over about 0.1 eV, is highest (1.77) at the upper end of that range. Within 1.5 eV of the Fermi level it is lowest (0.14) at the lower end of that range."]}, "run_times": {"this_property": ["Our DFT code, r²SCAN single point with density of states (6 atoms, 400 k-points, 2,527-point k-mesh for the density of states): 5 s on 16 vCPUs (AMD EPYC)."]}}